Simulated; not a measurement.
{"material": "amorphous HfZnO₃ on GaN", "family": "amorphous insulators on GaN and silicon carbide", "design": {"channel": "GaN", "host": "Zn", "guest": "Hf", "share": 0.5, "nitrogen": 0}, "what": "one cell of amorphous HfZnO₃", "formula": "Hf23Zn23O69", "method": "Quenched from the melt with the learned potential PET-MAD, which also gave the vibrations, and relaxed with its cell in r²SCAN (our DFT code). The gap with vibrations is from one snapshot, so its difference from the gap at rest is noisy. A gap is at Γ. It passes over one filled level for every 20 anions, and up to as many empty ones that are spread over fewer than ten atoms. The optical permittivity is from r²SCAN in VASP.", "check_against_measurements": {"summary": "Barriers for holes were compared with 18 photoemission values from three groups, mostly of simple oxides on GaN. A change of insulator within one group's values was 0.63 eV off, against 1.03 eV for predicting no change, but among the metal oxides alone it was hardly better than predicting no change. Barriers for electrons failed the same check (1.6 eV off, no better than no change), and oxynitrides, the interface's own dipole and the other properties are unchecked.", "properties": {"barrier for holes": {"bar": "missed, with an error in a change of 0.63 eV, where 0.5 was allowed and predicting no change gives 1.03", "least_change_taken_as_resolved": "0.65 eV"}}, "failed": {"barrier for electrons": "an error in a change of 1.63 eV, against a bar of 0.50 and 1.60 for predicting no change"}}, "known_limit": "Against 12 measured cases on GaN and SiC, ten of this method's conduction edges were within about 0.8 eV, as often high as low. MgO's was about 3 eV too low, and that of an oxide of Al and Ti 1.5 eV too high. So a change in the barrier for electrons between insulators was no better than predicting none.", "caveats": ["By our own rule, a cell is partly crystallised if its cations' strongest Bragg peak is over half a perfect crystal's. Glassy ones have 0.15 to 0.4 of it, and some lie between.", "The hybrid's gaps of these glasses can miss those of real films by about 2 eV either way. Silica's is 9.9 eV against a measured 8.9 (Afanas'ev and Stesmans, 2000), and MgO's barriers on GaN are 2.3 eV for holes and 0.1 for electrons, against a measured 1.2 and 2.8 (Supardan and colleagues, 2019)."], "quench_ps": 15.3, "partly_crystallised": false, "density_g_cm3": 7.76, "optical_permittivity_zz": 4.011, "gap_ev": {"r2scan": 3.319, "hse06": 4.479, "dielectric_dependent_pbe0": 5.211, "dielectric_dependent_pbe0_with_vibrations": 5.199}, "cations": {"Hf": {"anions_around": 6.13, "median_bond_angstrom": 2.097}, "Zn": {"anions_around": 4.13, "median_bond_angstrom": 1.975}}, "largest_force_left_ev_angstrom": 0.025, "structure_from_learned_potential": {"lattice_angstrom": [[11.286, 0.0, 0.0], [0.0, 11.286, 0.0], [0.0, 0.0, 11.286]], "sites_fractional": [["Hf", 0.774, 0.3639, 0.8866], ["O", 0.4883, 0.9646, 0.4421], ["O", 0.9156, 0.1892, 0.2365], ["O", 0.4585, 0.2097, 0.3559], ["O", 0.1488, 0.3165, 0.6112], ["O", 0.7917, 0.1857, 0.8536], ["Hf", 0.3035, 0.2282, 0.2358], ["Hf", 0.7674, 0.2925, 0.1919], ["O", 0.2953, 0.084, 0.6587], ["Zn", 0.6995, 0.5634, 0.3113], ["O", 0.4192, 0.3679, 0.6184], ["O", 0.9335, 0.37, 0.4695], ["Zn", 0.1618, 0.1186, 0.9509], ["Zn", 0.317, 0.3303, 0.9723], ["Zn", 0.0547, 0.7757, 0.4491], ["O", 0.3315, 0.8585, 0.1985], ["O", 0.8909, 0.7535, 0.863], ["Zn", 0.2176, 0.5624, 0.9483], ["O", 0.0026, 0.0475, 0.9027], ["O", 0.5707, 0.6103, 0.0392], ["Hf", 0.717, 0.6825, 0.9726], ["Hf", 0.0035, 0.0306, 0.2587], ["O", 0.6956, 0.2477, 0.3621], ["O", 0.2847, 0.4391, 0.8497], ["Hf", 0.5354, 0.1908, 0.0411], ["Hf", 0.3864, 0.5131, 0.7154], ["O", 0.0721, 0.5522, 0.7218], ["O", 0.0595, 0.5124, 0.9791], ["O", 0.0625, 0.4191, 0.2172], ["O", 0.7116, 0.0418, 0.4716], ["O", 0.876, 0.9344, 0.3457], ["O", 0.9318, 0.9266, 0.1213], ["O", 0.4284, 0.759, 0.5131], ["O", 0.0872, 0.2561, 0.8668], ["Zn", 0.7931, 0.2764, 0.5021], ["Zn", 0.5277, 0.7691, 0.6976], ["O", 0.5515, 0.1252, 0.6872], ["O", 0.7082, 0.8464, 0.0479], ["O", 0.2942, 0.5597, 0.5701], ["Hf", 0.9525, 0.49, 0.5954], ["Hf", 0.5448, 0.3657, 0.4078], ["O", 0.1747, 0.0895, 0.2216], ["Zn", 0.0791, 0.9034, 0.6731], ["O", 0.8173, 0.5965, 0.6407], ["O", 0.1156, 0.8354, 0.819], ["O", 0.1419, 0.8442, 0.0339], ["Zn", 0.058, 0.3308, 0.0417], ["Hf", 0.7974, 0.7827, 0.6884], ["O", 0.0159, 0.0935, 0.4355], ["O", 0.9413, 0.8369, 0.5726], ["Hf", 0.3536, 0.9221, 0.5589], ["Hf", 0.7883, 0.8389, 0.2121], ["Zn", 0.1337, 0.3857, 0.7677], ["Zn", 0.5391, 0.4585, 0.1], ["O", 0.0473, 0.0685, 0.6586], ["Hf", 0.5995, 0.085, 0.3429], ["O", 0.8254, 0.4584, 0.2477], ["O", 0.6344, 0.4005, 0.7964], ["Zn", 0.7087, 0.0914, 0.7235], ["Hf", 0.9292, 0.5271, 0.1198], ["Hf", 0.4152, 0.0798, 0.7934], ["O", 0.1961, 0.2608, 0.3858], ["Hf", 0.1608, 0.1483, 0.5393], ["O", 0.4224, 0.2286, 0.8895], ["O", 0.105, 0.8651, 0.3092], ["O", 0.0377, 0.6025, 0.4801], ["O", 0.6588, 0.329, 0.0347], ["O", 0.6349, 0.9185, 0.271], ["O", 0.5667, 0.5506, 0.4561], ["O", 0.8205, 0.5364, 0.9385], ["O", 0.2581, 0.0269, 0.4521], ["O", 0.7347, 0.7232, 0.341], ["O", 0.4143, 0.1088, 0.1509], ["O", 0.4128, 0.8935, 0.7358], ["O", 0.2882, 0.0068, 0.9199], ["O", 0.6629, 0.7775, 0.82], ["Zn", 0.0197, 0.2993, 0.3348], ["O", 0.0351, 0.6507, 0.1952], ["Zn", 0.6553, 0.5269, 0.6177], ["Zn", 0.5595, 0.2941, 0.6886], ["Zn", 0.2606, 0.9625, 0.3037], ["O", 0.8122, 0.9589, 0.7047], ["O", 0.4449, 0.8342, 0.9838], ["Zn", 0.5981, 0.8993, 0.9328], ["Zn", 0.2755, 0.3783, 0.5069], ["O", 0.2049, 0.2507, 0.0722], ["O", 0.8871, 0.3444, 0.0506], ["O", 0.8217, 0.6759, 0.1214], ["O", 0.5532, 0.0558, 0.9253], ["O", 0.6541, 0.1432, 0.1697], ["O", 0.5319, 0.6013, 0.7118], ["O", 0.4915, 0.6991, 0.2895], ["O", 0.9103, 0.3683, 0.7489], ["Hf", 0.9501, 0.1778, 0.7731], ["Hf", 0.8741, 0.0092, 0.5231], ["O", 0.2942, 0.6672, 0.7985], ["O", 0.6615, 0.7933, 0.5761], ["Zn", 0.4557, 0.7228, 0.1217], ["O", 0.3749, 0.4309, 0.3719], ["Hf", 0.9902, 0.8829, 0.9516], ["O", 0.2881, 0.6748, 0.0481], ["Hf", 0.2787, 0.8125, 0.9034], ["Hf", 0.5833, 0.8064, 0.4094], ["Zn", 0.1836, 0.6706, 0.6532], ["Hf", 0.1814, 0.7481, 0.1869], ["O", 0.4205, 0.3345, 0.1138], ["O", 0.6067, 0.426, 0.2532], ["O", 0.8467, 0.1676, 0.6177], ["O", 0.6556, 0.3631, 0.5561], ["Hf", 0.3919, 0.6082, 0.4112], ["Zn", 0.9675, 0.5938, 0.8531], ["O", 0.1953, 0.8213, 0.5704], ["Zn", 0.3748, 0.9678, 0.0744], ["Zn", 0.0961, 0.5418, 0.3304], ["O", 0.2434, 0.6404, 0.3185]]}, "structure_after_r2scan": {"lattice_angstrom": [[11.29, -0.105, 0.114], [-0.105, 11.487, -0.094], [0.114, -0.094, 11.079]], "sites_fractional": [["Hf", 0.7774, 0.3661, 0.8869], ["O", 0.4885, 0.9628, 0.4436], ["O", 0.9166, 0.1919, 0.2351], ["O", 0.4592, 0.2081, 0.3614], ["O", 0.1602, 0.3072, 0.6186], ["O", 0.7936, 0.1881, 0.8592], ["Hf", 0.3082, 0.2271, 0.2356], ["Hf", 0.7645, 0.2963, 0.1954], ["O", 0.2955, 0.0779, 0.6605], ["Zn", 0.6964, 0.5637, 0.3206], ["O", 0.428, 0.3733, 0.6072], ["O", 0.9382, 0.3715, 0.4734], ["Zn", 0.1631, 0.1204, 0.9579], ["Zn", 0.3203, 0.3301, 0.9706], ["Zn", 0.0469, 0.7752, 0.443], ["O", 0.3308, 0.8555, 0.1994], ["O", 0.8908, 0.7553, 0.8585], ["Zn", 0.2166, 0.5644, 0.9431], ["O", 0.0061, 0.047, 0.904], ["O", 0.5706, 0.6056, 0.0407], ["Hf", 0.7158, 0.6806, 0.9715], ["Hf", 0.001, 0.0368, 0.2549], ["O", 0.6959, 0.2467, 0.3685], ["O", 0.2851, 0.4369, 0.8488], ["Hf", 0.5381, 0.1892, 0.0407], ["Hf", 0.3817, 0.5128, 0.7112], ["O", 0.0719, 0.5504, 0.7209], ["O", 0.0578, 0.5189, 0.9796], ["O", 0.0609, 0.421, 0.2171], ["O", 0.7116, 0.0444, 0.4751], ["O", 0.8759, 0.9382, 0.3455], ["O", 0.9323, 0.929, 0.1174], ["O", 0.4264, 0.7563, 0.5106], ["O", 0.0843, 0.2579, 0.8742], ["Zn", 0.7962, 0.2765, 0.5077], ["Zn", 0.5236, 0.7667, 0.6967], ["O", 0.552, 0.1304, 0.6862], ["O", 0.7058, 0.8421, 0.0494], ["O", 0.2919, 0.5548, 0.564], ["Hf", 0.9474, 0.4945, 0.5982], ["Hf", 0.5436, 0.3623, 0.416], ["O", 0.1742, 0.0868, 0.2152], ["Zn", 0.0796, 0.9043, 0.6655], ["O", 0.8144, 0.6015, 0.6416], ["O", 0.1193, 0.8398, 0.812], ["O", 0.1385, 0.8337, 0.0303], ["Zn", 0.0576, 0.3307, 0.0508], ["Hf", 0.7947, 0.7861, 0.6865], ["O", 0.0177, 0.0951, 0.4346], ["O", 0.9378, 0.8404, 0.5696], ["Hf", 0.3498, 0.9188, 0.556], ["Hf", 0.7908, 0.8395, 0.2112], ["Zn", 0.1253, 0.3871, 0.7712], ["Zn", 0.5421, 0.4557, 0.1038], ["O", 0.0462, 0.0665, 0.6584], ["Hf", 0.6, 0.0846, 0.3464], ["O", 0.8232, 0.464, 0.2536], ["O", 0.6362, 0.4018, 0.8015], ["Zn", 0.7062, 0.0936, 0.7297], ["Hf", 0.9275, 0.5315, 0.123], ["Hf", 0.4152, 0.0757, 0.7928], ["O", 0.1957, 0.2589, 0.3844], ["Hf", 0.1639, 0.1454, 0.5403], ["O", 0.4234, 0.2236, 0.8897], ["O", 0.1005, 0.8654, 0.3047], ["O", 0.0386, 0.6064, 0.4844], ["O", 0.6598, 0.3274, 0.0362], ["O", 0.6394, 0.9213, 0.272], ["O", 0.5665, 0.5498, 0.4552], ["O", 0.8192, 0.5378, 0.9367], ["O", 0.2609, 0.0264, 0.4505], ["O", 0.7339, 0.7259, 0.34], ["O", 0.4159, 0.1065, 0.1515], ["O", 0.4091, 0.8907, 0.7346], ["O", 0.2873, 0.006, 0.924], ["O", 0.6611, 0.7744, 0.8206], ["Zn", 0.0228, 0.3, 0.3357], ["O", 0.0318, 0.6508, 0.2069], ["Zn", 0.6535, 0.5283, 0.6237], ["Zn", 0.5593, 0.2969, 0.6924], ["Zn", 0.2519, 0.9623, 0.2991], ["O", 0.8076, 0.961, 0.7078], ["O", 0.4442, 0.8345, 0.9795], ["Zn", 0.6013, 0.9003, 0.9348], ["Zn", 0.2736, 0.3779, 0.5025], ["O", 0.2061, 0.2534, 0.0758], ["O", 0.8863, 0.3512, 0.0534], ["O", 0.8259, 0.6796, 0.1169], ["O", 0.5573, 0.0539, 0.9218], ["O", 0.6542, 0.1457, 0.1709], ["O", 0.5267, 0.6013, 0.7153], ["O", 0.495, 0.6974, 0.2844], ["O", 0.9144, 0.3697, 0.7492], ["Hf", 0.9526, 0.1751, 0.7787], ["Hf", 0.8732, 0.0119, 0.5244], ["O", 0.2886, 0.6656, 0.7923], ["O", 0.6586, 0.795, 0.5753], ["Zn", 0.4535, 0.7207, 0.1159], ["O", 0.3773, 0.428, 0.365], ["Hf", 0.993, 0.8828, 0.9464], ["O", 0.2895, 0.6754, 0.0442], ["Hf", 0.2793, 0.8118, 0.8981], ["Hf", 0.5824, 0.8082, 0.4073], ["Zn", 0.1803, 0.6677, 0.6408], ["Hf", 0.1809, 0.7458, 0.1863], ["O", 0.4234, 0.3292, 0.1148], ["O", 0.6095, 0.4168, 0.2559], ["O", 0.85, 0.1684, 0.6209], ["O", 0.662, 0.3699, 0.559], ["Hf", 0.394, 0.6044, 0.4045], ["Zn", 0.9685, 0.5998, 0.8556], ["O", 0.193, 0.8183, 0.5621], ["Zn", 0.3755, 0.9652, 0.0758], ["Zn", 0.0983, 0.5421, 0.3319], ["O", 0.2476, 0.6364, 0.3117]]}, "run_times": ["r²SCAN and HSE06 on the channel's crystal in our DFT code (4 atoms): 11 s on 16 vCPUs (Intel Xeon).", "melt, quench and vibrations of the glass with PET-MAD, 6 runs (115 atoms): 2,592 to 3,859 s each on 4 vCPUs (AMD EPYC).", "r²SCAN relaxation of the glass in our DFT code, 6 runs (115 atoms): 152 to 586 s each on 16 vCPUs (AMD EPYC, Intel Xeon).", "levels of the glass in our DFT code, once with HSE06 and twice with dielectric-dependent PBE0, 6 runs (115 atoms): 566 to 1,072 s each on 16 vCPUs (AMD EPYC, Intel Xeon).", "melt and quench of the insulator on the channel with PET-MAD, 10 runs (297 atoms): 714 to 2,907 s each on 16 vCPUs (AMD EPYC, Intel Xeon).", "r²SCAN relaxation of the stack in our DFT code, 10 runs (387 atoms): 479 to 3,977 s each on 16 vCPUs (AMD EPYC, Intel Xeon)."]}